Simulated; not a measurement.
{"formula": "Cs3Li2PuBr9", "space_group": "P-3m1", "property": "magnetic ground state among collinear orders", "method": {"name": "r²SCAN+U (U = 1 eV on Pu)", "program": "dft", "known_error": "Our tests don't give its error for the magnetic order of a compound of Np or Pu, and it can choose the wrong order, or give one to a crystal that really has none."}, "notes": ["The moments are spins alone, and a site's is that within a sphere whose radius is about 0.4 of its atom's shortest bond.", "A label such as Br2 counts that element's sites, in the structure's order.", "The values with spin–orbit coupling rest on a further run, with no atom moved and the spins started along c. All the others leave it out. A small change in an actinide's spin doesn't show that the coupling matters little.", "The moments on plutonium are the spins alone, without the orbital moment, which opposes the spin and is usually as large or larger. The real moments on plutonium, and their order, may be quite different, or they may vanish.", "The nearest spins form triangles, whose three spins can't all be opposed. So a non-collinear order, which this search leaves out, may be lower."], "caution": "Some of these results are doubtful; see the notes after them.", "structure": {"cell": {"a": 7.837, "c": 9.867}, "sites": [["Cs", "1a", 0, 0, 0], ["Cs", "2d", "1/3", "2/3", 0.3044], ["Li", "2d", "1/3", "2/3", 0.8986], ["Pu", "1b", 0, 0, 0.5], ["Br", "3e", 0.5, 0, 0], ["Br", "6i", 0.1649, 0.8351, 0.6639]], "relaxed_in": "r²SCAN+U (U = 1 eV on Pu)", "starting_structure": "a calculated one from the Alexandria database"}, "values": {"magnetic_order": "antiferromagnetic", "kind_of_order_is_decided_in_this_method": true, "net_moment_μB_per_formula_unit": 0.0, "site_moments_μB": {"Pu": [4.04, -4.04], "Br2": [0.04, -0.04]}, "with_spin_orbit": {"sizes_of_spin_moments_μB": {"Pu": 3.83}}, "without_it_on_the_same_k_points": {"sizes_of_spin_moments_μB": {"Pu": 4.04}}, "list_of_orders": [{"order": "the ground state's order (spins opposed in 2/3 of the Pu–Pu pairs at 7.84 Å and none at 9.87 Å)", "energy_meV_per_magnetic_atom": -1.0}, {"order": "spins opposed in 2/3 of the Pu–Pu pairs at 7.84 Å and all at 9.87 Å", "energy_meV_per_magnetic_atom": -1.0}, {"order": "parallel spins", "energy_meV_per_magnetic_atom": 0}, {"order": "spins opposed in none of the Pu–Pu pairs at 7.84 Å and all at 9.87 Å", "energy_meV_per_magnetic_atom": 0.1}]}, "ground_state": {"method": "r²SCAN+U", "program": "dft", "energy_above_hull_meV_per_atom": 18}, "notes_on_the_results": {"notes": ["By their coarse meshes of k-points, the list's energies can be several meV off.", "Spins are opposed in 2/3 of the Pu–Pu pairs at 7.84 Å and in none at 9.87 Å. The spins form alternating (100) layers, 6.8 Å apart. With its spins parallel, the net moment is 4.00 μB per formula unit, which counts the spin outside the spheres too. The spins lie 7.8 Å or more apart and hardly couple, so they would be paramagnetic at all but the lowest temperatures.", "This is the lowest state found from four collinear starts. The list's distances and energies, per Pu, are from rougher runs with fewer k-points, on the structure relaxed from parallel spins. With the full k-points, and relaxed only where that promised a gain, this state lies 1.0 meV per Pu below parallel spins. Relaxing this order promised next to no gain, so its structure is the one to which the parallel start relaxed.", "The electrons with a U may settle in several states, and this is the lowest that a search found in this cell."]}}